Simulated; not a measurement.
{"formula": "RhAs3", "space_group": "Im-3", "property": "the elastic constants, and the bulk, shear and Young's moduli", "method": {"name": "small strains, starting from the crystal as relaxed in PBE", "program": "our DFT code", "run_in": "PBE", "as_run": ["Our DFT code strained the relaxed crystal, in PBE."], "in_general": "The cell is strained slightly along each independent direction, its atoms are relaxed, and the elastic constants are read from the stresses, in the ground state's own method and magnetic order. The moduli are Hill's means for a dense polycrystal at 0 K. They say how a perfect crystal gives at first, and nothing of when it yields or breaks. Our DFT code, VASP or ABINIT gives the forces and stresses, and our own scripts fit the constants to them. Outside our DFT code they also relax the atoms, and they correct VASP's stress for its cutoff."}, "notes": ["Our DFT code strained the relaxed crystal, in PBE."], "values": {"bulk_modulus_in_GPa": 116, "shear_modulus_in_GPa": 73, "Young's_modulus_in_GPa": 181}, "structure": {"cell": {"a": 8.565}, "sites": [["Rh", "8c", 0.25, 0.25, 0.25], ["As", "24g", 0, 0.1466, 0.3484]], "relaxed_in": "PBE", "starting_structure": "a measured one from the Crystallography Open Database"}, "notes_on_the_results": {"notes": ["Elastic constants in GPa (atoms relaxed under strains of about 2%): C₁₁ = 221, C₁₂ = 64.0, C₄₄ = 69.5.", "A polycrystal, by Hill's mean: bulk modulus 116 GPa, shear modulus 73.0 GPa, Young's modulus 181 GPa, Poisson's ratio 0.24."]}, "run_times": {"this_calculation": ["Our DFT code, PBE relaxation in a fixed cell for the elastic constants, 2 runs (16 atoms, 9×9×9 k-mesh, 5 steps): 87 s to 1.8 min each on 16 vCPUs (AMD EPYC)."]}}